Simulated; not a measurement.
{"formula": "Ba4SrSn5O15", "space_group": "R-3m", "property": "spin–orbit splittings at the band edges", "method": {"name": "r²SCAN with spin–orbit coupling", "program": "dft", "known_error": "In our tests on 11 semiconductors with no atom heavier than tellurium, r²SCAN's split-off energies were typically 5% under the measured ones (in Carrier and Wei, arXiv:cond-mat/0403409), while its gaps are usually too narrow, and its spin splittings have had only one test against measurement (Sakano et al., arXiv:1205.3005)."}, "notes": ["The bands, and so the gap, were made self-consistent with spin–orbit coupling, with no atom moved.", "The crystal has an inversion, which with time reversal keeps every level twofold, so no band's spins are split.", "Coordinates of k are in the reciprocal axes of the conventional cell.", "The remaining notes are on the crystal's structure and ground state.", "The gap of an oxide of Zn, Cd, In or tetravalent Sn in r²SCAN is often half the real one."], "structure": {"cell": {"a": 5.824, "c": 35.637}, "sites": [["Ba", "6c", 0, 0, 0.2], ["Ba", "6c", 0, 0, 0.3994], ["Sr", "3a", 0, 0, 0], ["Sn", "3b", 0, 0, 0.5], ["Sn", "6c", 0, 0, 0.0995], ["Sn", "6c", 0, 0, 0.3003], ["O", "9e", 0.5, 0, 0], ["O", "18h", 0.1648, 0.8352, 0.9344], ["O", "18h", 0.1665, 0.8335, 0.1332]], "relaxed_in": "r²SCAN", "starting_structure": "a calculated one from the Materials Project"}, "values": {"r²SCAN_gap_without_the_coupling_eV": 1.68, "r²SCAN_gap_with_the_coupling_eV": 1.68, "valence_top_at": "zone-boundary point k = (0, 0, 1.5)", "conduction_bottom_at": "Γ", "valence_spin_splitting_meV": 0, "valence_spin_splitting_coefficient_α_eV_Å": 0, "conduction_spin_splitting_meV": 0, "conduction_spin_splitting_coefficient_α_eV_Å": 0}, "ground_state": {"method": "r²SCAN", "program": "dft", "energy_above_hull_meV_per_atom": 8, "magnetic_order": "none"}, "notes_on_the_results": {"notes": ["Without the coupling, the valence edge at the zone-boundary point k = (0, 0, 1.5) has three levels within 9.7 meV. With it, the second pair of levels there lies 7.4 meV lower than the first, and the third 23 meV lower. The closest fit to one threefold level has a split-off energy of 18 meV. That doesn't count as a value, since unrelated levels can fit so small an energy by chance.", "Without the coupling, the conduction edge isn't a threefold level that lies clear of the other bands, so it gets no split-off energy."]}, "run_times": {"this_property": ["r²SCAN+SOC single point with band energies (25 atoms, 32 k-points, with a search for the band edges over many further k-points): 19 s on 16 vCPUs (AMD EPYC)."]}}